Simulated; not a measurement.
{"formula": "CsDyCdTe3", "space_group": "Cmcm", "property": "surface energy and band edges", "of": {"face": "(0 2 1)", "terminations": ["Cs, with half a plane of Te at 0.33 Å and Dy at 1.72 Å beneath it as cut", "Cd, with half a plane of Te at 0.26 Å and Te at 1.44 Å beneath it as cut"]}, "method": {"name": "r²SCAN+rVV10 on a slab", "program": "our DFT code"}, "notes": ["The cut isn't flat, but goes round some atoms.", "The cut breaks 10.8 Cs–Te (3.81 to 4.04 Å), 1.5 Cd–Te (2.79 Å) and 1.5 Dy–Te (3.13 Å) bonds per nm², for the two new faces together.", "The slab's two sides differ, so its energy and stress are their means, and any pair of numbers is in the order of the terminations.", "The slab is bare and stoichiometric. A learned potential (PET-OMat) chose its cut.", "The values leave out spin–orbit coupling.", "The remaining notes are on the crystal's structure and ground state.", "Dy is calculated as trivalent, with its 4f electrons held in the core, so their moment and levels are left out. Its PAW file is pslibrary's, regenerated with an added f projector that was set by agreement with VASP.", "The gap in r²SCAN+rVV10 is typically 20 to 30% too narrow, by our tests.", "With spin–orbit coupling a gap in r²SCAN+rVV10 is usually too narrow, so it needn't be nearer the real one than the gap without.", "The ground state's values with spin–orbit coupling are our DFT code's without it, plus the changes that VASP finds in r²SCAN, since our DFT code can't add it with our PAW files that hold 4f electrons in the core."], "caution": "Some of these results are doubtful; see the notes after them.", "values": {"mean_surface_energy_J_per_m2": null, "ionisation_energy_eV": null, "electron_affinity_eV": null}, "structure": {"cell": {"a": 4.488, "b": 16.724, "c": 11.759}, "sites": [["Cs", "4c", 0, 0.2514, 0.25], ["Dy", "4a", 0, 0, 0], ["Cd", "4c", 0, 0.5412, 0.25], ["Te", "4c", 0, 0.9358, 0.25], ["Te", "8f", 0, 0.3753, 0.545]], "relaxed_in": "r²SCAN+rVV10", "starting_structure": "a calculated one from the Materials Project", "slab": {"atoms": 36, "thickness_A": 20.4, "surface_cell": {"a": 4.49, "b": 14.6, "gamma": 81.2}}}, "ground_state": {"method": "r²SCAN+rVV10", "program": "our DFT code", "energy_above_hull_meV_per_atom": 0, "magnetic_order_without_4f_moments": "none"}, "notes_on_the_results": {"notes": ["As cut, the slab seems to have an electric field inside, from a polar cut or from charge that passes between its sides, and it wasn't relaxed. Another termination of this face needn't have one. Such a field tilts a slab's levels, and makes its energy depend on its thickness. So its figures are unreliable, and none is given as a value.", "The remaining notes are on the crystal's structure and ground state.", "The ground state's band edges weren't searched for again with spin–orbit coupling, so its gap with that may be too wide."], "on_the_method": {"known_error": "None applies, since it gives no value."}}, "run_times": {"this_property": ["The learned potential PET-OMat, first guess at the structure, which DFT may not use (12 atoms): 10 s on 4 vCPUs (AMD EPYC).", "The learned potential PET-OMat, screening and relaxations of candidate slabs, 3 runs (at most 128 atoms): from 73 s (1 face) to 5.2 min (14 faces) on 16 vCPUs (AMD EPYC), summing to 8.2 min.", "Our DFT code, r²SCAN+rVV10 relaxation in a fixed cell, 6 runs (4 k-points, cell with vacuum): from 37 s (36 atoms, 5 steps) to 2.5 min (72 atoms, 5 steps) on 16 vCPUs (AMD EPYC), summing to 7.6 min.", "Our DFT code, r²SCAN+rVV10 single point, 4 runs: from 11 s (12 atoms, 25 k-points) to 1.7 min (48 atoms, 6 k-points, cell with vacuum) on 4 vCPUs, summing to 2.6 min.", "Our DFT code, r²SCAN+rVV10 single point, 12 runs: from 13 s (24 atoms, 24 k-points) to 4.3 min (36 atoms, 52 k-points, cell with vacuum) on 16 vCPUs, summing to 12 min.", "Our DFT code, r²SCAN+rVV10 single point with band energies, 3 runs (cell with vacuum): from 1.7 min (60 atoms, 5 k-points, bands at 15 k-points) to 3.7 min (72 atoms, 6 k-points, bands at 17 k-points) on 16 vCPUs (AMD EPYC), summing to 7.4 min.", "Our DFT code, r²SCAN+rVV10 single point with band energies, 2 runs (12 atoms, bands at 1 k-point): 14 s (20 k-points) and 15 s (24 k-points) on 4 vCPUs (Intel Xeon).", "Our DFT code, HSE06 single point with band energies (12 atoms, 24 k-points, bands at 1 k-point): 3.1 min on 16 vCPUs (AMD EPYC).", "Our DFT code, HSE06 single point, 3 runs (cell with vacuum): from 11 min (36 atoms, 3 k-points) to 3.2 h (48 atoms, 4 k-points) on 32 vCPUs, summing to 4.6 h.", "Together these used 158 vCPU-hours.", "These runs were for 4 cuts of its faces together."]}}